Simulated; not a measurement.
{"series": "The ions of Y(EtCp)ₙ, in the gas", "what_changes": "the number of EtCp ligands, n", "about": "These values are gathered from the members' own records, and the series may have further members that aren't given here. A pair of members is compared in the methods that have both. The methods disagree on it if two put it in opposite orders, each by more than any stated margin, and it's otherwise too close to tell if one is within that margin. Signs are counted likewise. A percentage is null where the mean size is within the margin. Agreement between methods doesn't show that they're right.", "quantities": [{"quantity": "the vertical ionisation energy, in eV", "methods_and_checks": ["Single points in PySCF, in a triple-zeta basis with diffuse functions (quadruple zeta for CCSD(T)), on ωB97X-D3(BJ) structures, with a shared spin–orbit shift and, unless the value is vertical, zero-point energy. A member may never have been made. The check that follows covers only the members that are marked as within it. On 24 measured vertical ionisation energies of transition metals' compounds (d⁰ and d¹⁰ halides and oxides, metallocenes and two carbonyls), ωB97M-V is off by a mean of 0.22 eV (2.3%), which passes the limit of 5% that was set beforehand, as do its trends."], "members": [{"member": "Y(EtCp)", "note": "The methods disagree on the spin of Y(EtCp): the triplet is lower in r²SCAN-D4, by up to 0.20 eV. The relaxed Y(EtCp) is taken as the singlet in every method.", "ωB97M-V": 5.5, "PBE0-D3(BJ)": 5.26, "r²SCAN-D4": 5.04, "B2GP-PLYP-D3(BJ)": 5.42, "CCSD(T)": 5.63}, {"member": "Y(EtCp)2", "ωB97M-V": 4.54, "PBE0-D3(BJ)": 4.58, "r²SCAN-D4": 4.63, "B2GP-PLYP-D3(BJ)": 4.57}, {"member": "Y(EtCp)3", "ωB97M-V": 7.05, "PBE0-D3(BJ)": 6.66, "r²SCAN-D4": 6.51, "B2GP-PLYP-D3(BJ)": 6.76}], "agreement": {"margin": 0.05, "all methods": {"on_each_member's_sign": {"agree": 3, "disagree": 0}, "on_each_pair's_order": {"agree": 3, "disagree": 0}}, "PBE0-D3(BJ) against ωB97M-V": {"on_each_member's_sign": {"agree": 3, "disagree": 0}, "on_each_pair's_order": {"agree": 3, "disagree": 0}, "mean_difference": -0.197, "mean_absolute_difference_as_percent_of_the_mean_size": 3.9, "mean_absolute_difference_in_changes_between_members_as_percent_of_their_mean_size": 17.1}, "r²SCAN-D4 against ωB97M-V": {"on_each_member's_sign": {"agree": 3, "disagree": 0}, "on_each_pair's_order": {"agree": 3, "disagree": 0}, "mean_difference": -0.303, "mean_absolute_difference_as_percent_of_the_mean_size": 6.4, "mean_absolute_difference_in_changes_between_members_as_percent_of_their_mean_size": 25.1}, "B2GP-PLYP-D3(BJ) against ωB97M-V": {"on_each_member's_sign": {"agree": 3, "disagree": 0}, "on_each_pair's_order": {"agree": 3, "disagree": 0}, "mean_difference": -0.113, "mean_absolute_difference_as_percent_of_the_mean_size": 2.3, "mean_absolute_difference_in_changes_between_members_as_percent_of_their_mean_size": 12.7}}}, {"quantity": "the adiabatic ionisation energy, in eV", "methods_and_checks": ["Single points in PySCF, in a triple-zeta basis with diffuse functions (quadruple zeta for CCSD(T)), on ωB97X-D3(BJ) structures, with a shared spin–orbit shift and, unless the value is vertical, zero-point energy. A member may never have been made. Each ion has the lowest form that any start reached. Other isomers weren't searched for, and may lie lower. The check that follows covers only the members that are marked as within it. On 23 measured adiabatic ionisation energies of transition metals' compounds (small oxides, carbonyls, Cp compounds and three monofluorides), ωB97M-V is off by a mean of 0.22 eV (2.9%), which passes the limit of 5% that was set beforehand, as do its trends."], "members": [{"member": "Y(EtCp)", "note": "Y(EtCp)⁺ has 1 new Y–C contact at a bonding distance (2.75 Å) and 2 new Y–H contacts at a bonding distance (2.48 Å). So this value isn't comparable with an intact ion's. The methods disagree on the spin of Y(EtCp): the triplet is lower in r²SCAN-D4, by up to 0.20 eV. The relaxed Y(EtCp) is taken as the singlet in every method.", "ωB97M-V": 5.3, "PBE0-D3(BJ)": 5.0, "r²SCAN-D4": 4.74, "B2GP-PLYP-D3(BJ)": 5.29, "CCSD(T)": 5.5}, {"member": "Y(EtCp)2", "note": "Y(EtCp)2⁺ has 2 new Y–C contacts at a bonding distance (2.86 Å). So this value isn't comparable with an intact ion's.", "ωB97M-V": 4.19, "PBE0-D3(BJ)": 4.25, "r²SCAN-D4": 4.27, "B2GP-PLYP-D3(BJ)": 4.17}, {"member": "Y(EtCp)3", "ωB97M-V": 6.84, "PBE0-D3(BJ)": 6.57, "r²SCAN-D4": 6.44, "B2GP-PLYP-D3(BJ)": 6.73}], "agreement": {"margin": 0.05, "all methods": {"on_each_member's_sign": {"agree": 3, "disagree": 0}, "on_each_pair's_order": {"agree": 3, "disagree": 0}}, "PBE0-D3(BJ) against ωB97M-V": {"on_each_member's_sign": {"agree": 3, "disagree": 0}, "on_each_pair's_order": {"agree": 3, "disagree": 0}, "mean_difference": -0.17, "mean_absolute_difference_as_percent_of_the_mean_size": 3.9, "mean_absolute_difference_in_changes_between_members_as_percent_of_their_mean_size": 13.6}, "r²SCAN-D4 against ωB97M-V": {"on_each_member's_sign": {"agree": 3, "disagree": 0}, "on_each_pair's_order": {"agree": 3, "disagree": 0}, "mean_difference": -0.293, "mean_absolute_difference_as_percent_of_the_mean_size": 6.4, "mean_absolute_difference_in_changes_between_members_as_percent_of_their_mean_size": 24.2}, "B2GP-PLYP-D3(BJ) against ωB97M-V": {"on_each_member's_sign": {"agree": 3, "disagree": 0}, "on_each_pair's_order": {"agree": 3, "disagree": 0}, "mean_difference": -0.0467, "mean_absolute_difference_as_percent_of_the_mean_size": 0.9, "mean_absolute_difference_in_changes_between_members_as_percent_of_their_mean_size": 3.8}}}, {"quantity": "the adiabatic electron affinity, in eV", "methods_and_checks": ["Single points in PySCF, in a triple-zeta basis with diffuse functions (quadruple zeta for CCSD(T)), on ωB97X-D3(BJ) structures, with a shared spin–orbit shift and, unless the value is vertical, zero-point energy. A member may never have been made. Each ion has the lowest form that any start reached. Other isomers weren't searched for, and may lie lower. The check that follows covers only the members that are marked as within it. On 36 measured adiabatic electron affinities of transition metals' compounds (mostly oxides and carbonyls, with only two halides), ωB97M-V is off by a mean of 0.20 eV (9.8%), which passes the limit of 12% that was set beforehand, as do its trends."], "members": [{"member": "Y(EtCp)", "note": "The methods disagree on the spin of Y(EtCp): the triplet is lower in r²SCAN-D4, by up to 0.20 eV. The relaxed Y(EtCp) is taken as the singlet in every method. In the reference determinant of B2GP-PLYP-D3(BJ), Y(EtCp)⁻ is a mixture of spins (⟨S²⟩ is 0.90, against 0.75 for a pure doublet), which makes B2GP-PLYP-D3(BJ) less sure.", "ωB97M-V": 0.3, "PBE0-D3(BJ)": 0.59, "r²SCAN-D4": 0.89, "B2GP-PLYP-D3(BJ)": 0.28, "CCSD(T)": 0.38}, {"member": "Y(EtCp)2", "note": "In ωB97M-V, Y(EtCp)2⁻ is a mixture of spins (⟨S²⟩ is 0.28, against 0.00 for a pure singlet), and no energy is corrected for that.", "ωB97M-V": 0.28, "PBE0-D3(BJ)": 0.36, "r²SCAN-D4": 0.45, "B2GP-PLYP-D3(BJ)": 0.29}, {"member": "Y(EtCp)3", "note": "Y(EtCp)3⁻ holds its electron so weakly that more diffuse functions might bind it markedly more.", "ωB97M-V": 0.21, "PBE0-D3(BJ)": 0.31, "r²SCAN-D4": 0.44, "B2GP-PLYP-D3(BJ)": 0.24}], "agreement": {"margin": 0.05, "all methods": {"on_each_member's_sign": {"agree": 3, "disagree": 0}, "on_each_pair's_order": {"agree": 0, "disagree": 0, "too_close_to_tell": 3}}, "PBE0-D3(BJ) against ωB97M-V": {"on_each_member's_sign": {"agree": 3, "disagree": 0}, "on_each_pair's_order": {"agree": 1, "disagree": 0, "too_close_to_tell": 2}, "mean_difference": 0.157, "mean_absolute_difference_as_percent_of_the_mean_size": 59.5, "mean_absolute_difference_in_changes_between_members_as_percent_of_their_mean_size": 233.3}, "r²SCAN-D4 against ωB97M-V": {"on_each_member's_sign": {"agree": 3, "disagree": 0}, "on_each_pair's_order": {"agree": 1, "disagree": 0, "too_close_to_tell": 2}, "mean_difference": 0.33, "mean_absolute_difference_as_percent_of_the_mean_size": 125.3, "mean_absolute_difference_in_changes_between_members_as_percent_of_their_mean_size": 466.7}, "B2GP-PLYP-D3(BJ) against ωB97M-V": {"on_each_member's_sign": {"agree": 3, "disagree": 0}, "on_each_pair's_order": {"agree": 0, "disagree": 0, "too_close_to_tell": 3}, "mean_difference": 0.00667, "mean_absolute_difference_as_percent_of_the_mean_size": 7.6, "mean_absolute_difference_in_changes_between_members_as_percent_of_their_mean_size": 55.6}}}, {"quantity": "the peak of the total cross section for ionisation by electrons, in Å²", "methods_and_checks": ["The binary-encounter-Bethe (BEB) model, on PySCF's Hartree–Fock orbitals with its threshold moved to DFT's ionisation energy, or on G₀W₀'s levels from ωB97X-D3(BJ). Both have core potentials beyond Ne. On 1 measured peak cross section of a transition metal's compound, BEB on Hartree–Fock's levels is off by 0.30 Å² (2.0%), but that is too few to judge."], "members": [{"member": "Y(EtCp)", "note": "The methods disagree on the spin of Y(EtCp): the triplet is lower in r²SCAN-D4, by up to 0.20 eV. The relaxed Y(EtCp) is taken as the singlet in every method.", "BEB on Hartree–Fock's levels": 21.8, "BEB on G₀W₀'s levels": 24.5}, {"member": "Y(EtCp)2", "BEB on Hartree–Fock's levels": 36.7, "BEB on G₀W₀'s levels": 42.2}, {"member": "Y(EtCp)3", "BEB on Hartree–Fock's levels": 52.0, "BEB on G₀W₀'s levels": 60.0}], "agreement": {"BEB on G₀W₀'s levels against BEB on Hartree–Fock's levels": {"on_each_member's_sign": {"agree": 3, "disagree": 0}, "on_each_pair's_order": {"agree": 3, "disagree": 0}, "mean_difference": 5.4, "mean_absolute_difference_as_percent_of_the_mean_size": 14.7, "mean_absolute_difference_in_changes_between_members_as_percent_of_their_mean_size": 17.5}}}, {"quantity": "the mean static electronic polarisability, in Å³", "methods_and_checks": ["ωB97M-V without its VV10 term, in PySCF, with all electrons in x2c-TZVPPall and diffuse functions. The polarisability is the electronic part alone, from the dipole in small static fields. The check that follows covers only the members that are marked as within it. On 16 measured polarisabilities (of hydrides, halides, three metallocenes and OsO4), ωB97M-V is off by a mean of 0.31 Å³ (3.6%), which passes the limit of 6% that was set beforehand, as do its trends."], "members": [{"member": "Y(EtCp)", "note": "The methods disagree on the spin of Y(EtCp): the triplet is lower in r²SCAN-D4, by up to 0.20 eV. The relaxed Y(EtCp) is taken as the singlet in every method.", "ωB97M-V": 30.7}, {"member": "Y(EtCp)2", "ωB97M-V": 39.2}, {"member": "Y(EtCp)3", "ωB97M-V": 38.9}]}]}